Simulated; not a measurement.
{"formula": "SrNiSi2O6", "space_group": "C2/c", "property": "electronic permittivity and Born charges", "method": {"name": "HSE06 perturbation theory, with the ions held, on the structure from r²SCAN+U (U = 2.4 eV on Ni), in its magnetic order", "program": "dft", "known_error": "In our tests of HSE06 on 15 magnetic insulators, beside four in which it gave no value or didn't finish, the electronic permittivity was typically 6% from the measured one, and no crystal's mean error was much over 10%, except in two compounds of Eu, whose values were 20 and 51% too high."}, "notes": ["The indices and the reflectance, at normal incidence, hold well below the gap and above the vibrations, and the polarisability is by Clausius and Mossotti's relation. A single permittivity is a mean over directions, and the single index and the reflectance follow from the mean electronic permittivity. The principal indices are listed lowest first, and the birefringence is their spread.", "Tensors have x along a and y in the plane of a and b, and a Born tensor is that of the atom at its site's listed position, with a row for each direction of the field. An element's sites are numbered in the structure's order.", "The structure's stability wasn't tested in HSE06.", "The remaining notes are on the crystal's structure and ground state.", "In our tests on oxides of divalent Mn or Ni, the gap in r²SCAN with a U was mostly too narrow, by up to 1.8 eV.", "r²SCAN+U can choose the wrong magnetic order, or give one to a crystal that really has none."], "values": {"electronic_permittivity": 3.05, "refractive_index": 1.75, "principal_refractive_indices": [1.726, 1.749, 1.767], "birefringence": 0.041, "reflectance_below_the_gap": 0.074, "electronic_polarisability_Å3_per_formula_unit": 11.1, "electronic_permittivity_tensor": [[3.02, 0, 0.07], [0, 3.06, 0], [0.07, 0, 3.07]], "born_charges_e": [{"site": "Sr", "mean": 2.54, "tensor": [[2.42, 0, 0.09], [0, 2.56, 0], [0.07, 0, 2.63]]}, {"site": "Ni", "mean": 2.15, "tensor": [[2.15, 0, 0.13], [0, 2.26, 0], [0.08, 0, 2.03]]}, {"site": "Si", "mean": 3.3, "tensor": [[3.22, -0.29, 0.06], [-0.02, 3.23, -0.09], [0.11, -0.04, 3.45]]}, {"site": "O1", "mean": -1.84, "tensor": [[-2.2, 0.21, -0.21], [0.13, -1.62, -0.06], [-0.23, -0.06, -1.69]]}, {"site": "O2", "mean": -1.86, "tensor": [[-1.71, 0.57, -0.21], [0.49, -2.15, 0.12], [-0.18, 0.06, -1.72]]}, {"site": "O3", "mean": -1.94, "tensor": [[-1.59, -0.2, 0.25], [-0.17, -1.86, 0.57], [0.22, 0.65, -2.37]]}]}, "structure": {"cell": {"a": 9.822, "b": 9.184, "c": 5.261, "beta": 104.9}, "sites": [["Sr", "4e", 0, 0.1992, 0.25], ["Ni", "4e", 0, 0.5921, 0.25], ["Si", "8f", 0.2166, 0.0909, 0.7892], ["O", "8f", 0.1145, 0.4215, 0.1361], ["O", "8f", 0.1463, 0.2461, 0.7085], ["O", "8f", 0.1531, 0.0151, 0.0226]], "relaxed_in": "r²SCAN+U (U = 2.4 eV on Ni)", "starting_structure": "a calculated one from the Open Quantum Materials Database"}, "ground_state": {"method": "r²SCAN+U", "program": "dft", "energy_above_hull_meV_per_atom": 0, "magnetic_order": "antiferromagnetic"}, "run_times": {"this_property": ["HSE06 single point (40 atoms, 6 k-points, spin-polarised): 21 s on 16 vCPUs (AMD EPYC).", "HSE06 DFPT permittivity and Born charges with their ground state (40 atoms, 6 k-points, further k-points of its own for the field's response, spin-polarised): 5.0 min on 32 vCPUs (Intel Xeon).", "Together these used 2.8 vCPU-hours."]}}